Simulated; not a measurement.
{"material": "amorphous SiO₂/largely crystalline HfO₂ with an oxide layer of 50% Ce and 50% In", "family": "dipole layers between amorphous silica and largely crystalline hafnia", "design": {"dopant": "Ce", "codopant": "In", "share": 50}, "added_cations_1e14_per_cm2": {"Ce": 3.63, "In": 3.63}, "method": "Learned potentials made this structure. NEP89 quenched the two films, and PET-MAD relaxed them, and then, with every mass set to 25 u, melted the middle of the stack at 5000 K, held it at 3200 K for 4.5 ps, cooled it to 1400 K in 9 ps and then to 100 K, and relaxed it. r²SCAN at 500 eV (PAW, Γ point, dipole correction) then relaxed it for up to 12 steps, towards 0.12 eV/Å. Atoms tagged 0 stayed where the potentials put them, and those tagged 2 moved as one body. The undoped stacks' and crystalline oxides' values were calculated beforehand in the DFT code, with the same PAW files. A threshold shift is the vacuum step of a blank, which is the same stack with a layer of HfO₂, less this stack's.", "check_against_measurements": "This method missed its check: for six elements, differences between mean shifts were 0.32 V off, where 0.25 was allowed and predicting no change gives 0.44. That supports a large change's direction, and not its size. The other quantities are unchecked. No measured shift was compared for Ce. No measured shift was compared for In.", "limits": "There is no silicon channel, gate metal or fixed charge, and the layer was put at the interface by hand. The potentials have no explicit long-range electrostatics. PET-MAD's energies favour large dipoles more than r²SCAN's do, so it probably exaggerates differences between layers. The slab's free faces can set its gap. The melt's height is fixed by an assumed volume for each oxide, which the added thickness mostly repeats.", "note": "This is one small glass. Its step scatters from glass to glass by 0.6 to 1.2 V, depending on the layer, so only the mean of many is a prediction. A state's shares are as the DFT code divides it among the atoms, and another division would give other shares.", "zero_of_the_shifts": "The blank only adds HfO₂ to HfO₂, which should shift nothing, yet its vacuum step lies 0.26 ± 0.05 V from that of the stack with no layer, for an unknown cause. So the zero of these shifts is unsure by about that much, and those from the blank were mostly more negative than the measured ones.", "threshold_shift_of_all_cells_V": {"mean": -0.339, "standard_error": 0.061, "cells": 121, "mean_from_the_stack_with_no_layer": -0.083}, "r2SCAN": {"vacuum_step_hafnia_less_silica_eV": -1.207, "slab_gap_eV": 1.33, "highest_filled_state_shares": {"Si": 0.0, "O": 0.94, "Hf": 0.05, "In": 0.0, "Ce": 0.0}, "lowest_empty_state_shares": {"Si": 0.0, "O": 0.04, "Hf": 0.0, "In": 0.0, "Ce": 0.96}, "threshold_shift_V": -0.634, "largest_force_left_eV_per_angstrom": 0.06, "dopants": {"Ce": {"effective_coordination_number": 5.45, "oxygen_bond_angstrom": 2.247, "share_of_its_oxygens_on_Si": 0.6, "share_of_its_oxygens_on_Hf": 0.44}, "In": {"effective_coordination_number": 4.77, "oxygen_bond_angstrom": 2.137, "share_of_its_oxygens_on_Si": 0.65, "share_of_its_oxygens_on_Hf": 0.35}}, "Si_O_Si_bridges": 35, "oxygens_on_one_Si": 25, "O_O_bonds": 0}, "structure_from_the_learned_potentials": {"cell_angstrom": [10.5, 10.5, 29.0], "elements": "Si O O O O Si Si O O O Si O Si O O Si Si O Si Si O O O O O O O Si O O Si O O O O O O O Si O Si Si O O Si O Si O O O O Si O O O O Si O O O Si O O Si O O Si O O Si Si Si O O O O Hf O O Hf Hf O O O O O Hf O O O O O Hf O O O Hf O O O O O O Hf O O Hf Hf Hf O O O O O Hf O O Hf Hf Hf O O Hf O O Hf O O O O Hf Hf O O Hf O Hf O Hf Hf O Hf Hf O O In O O Ce O O O O In Ce Ce O Ce In O O O In O O O", "tags": "1111101001001000110101010100110100111100100110101001001000011110010110111121112112111211121211222122111121221212211111122222212121221122221222221111111111111111111111", "positions_angstrom": [[3.131, 3.747, 13.609], [4.619, 8.097, 15.361], [1.316, 8.379, 11.707], [9.353, 7.669, 13.033], [1.936, 2.784, 14.26], [1.683, 9.349, 5.81], [9.225, 6.738, 9.541], [3.358, 4.165, 8.406], [4.925, 0.256, 5.568], [8.603, 7.928, 10.424], [9.61, 0.079, 5.994], [5.833, 0.377, 8.034], [9.722, 4.018, 15.836], [0.012, 7.313, 8.686], [5.95, 8.423, 5.238], [5.747, 9.278, 8.304], [7.884, 2.223, 9.865], [2.826, 3.317, 12.011], [7.364, 8.308, 6.082], [7.055, 0.285, 11.858], [2.105, 6.207, 7.653], [1.894, 5.481, 18.378], [8.967, 1.576, 5.816], [9.047, 5.46, 15.478], [4.511, 8.769, 7.359], [5.482, 8.858, 9.818], [7.072, 8.589, 7.666], [4.584, 9.181, 5.765], [9.063, 2.988, 10.681], [3.205, 9.957, 10.727], [1.116, 0.447, 8.115], [7.095, 1.513, 12.929], [8.209, 4.13, 6.506], [3.106, 8.949, 5.087], [7.976, 4.529, 12.587], [5.412, 4.684, 12.02], [7.814, 0.716, 10.498], [5.422, 0.177, 11.645], [8.014, 2.541, 6.738], [8.266, 6.064, 8.407], [8.14, 7.892, 11.999], [0.682, 6.831, 7.282], [0.907, 7.991, 6.203], [1.036, 0.335, 12.207], [4.617, 9.307, 11.134], [1.533, 2.036, 8.1], [8.998, 6.77, 16.463], [8.243, 2.182, 8.31], [0.078, 4.081, 12.447], [2.145, 10.183, 7.122], [6.48, 2.259, 6.33], [1.629, 9.82, 11.035], [10.131, 0.107, 7.552], [10.202, 5.732, 6.626], [7.522, 9.35, 12.322], [7.892, 6.78, 5.913], [8.597, 5.654, 6.857], [3.987, 2.076, 7.14], [8.492, 9.428, 5.675], [9.577, 5.565, 10.59], [9.248, 4.334, 11.606], [2.702, 6.037, 10.401], [6.468, 2.944, 10.033], [5.31, 1.259, 6.772], [0.48, 10.253, 5.116], [3.598, 2.061, 9.757], [3.064, 2.584, 8.338], [1.016, 10.34, 9.617], [4.438, 8.121, 12.155], [2.675, 5.5, 8.973], [6.599, 5.407, 12.856], [3.242, 8.917, 15.515], [7.505, 2.519, 19.314], [1.778, 2.938, 18.271], [1.993, 9.337, 22.099], [9.492, 2.792, 14.839], [7.086, 3.76, 17.774], [2.985, 5.339, 13.725], [8.991, 9.337, 22.098], [3.741, 9.501, 18.529], [1.958, 6.793, 19.822], [3.743, 9.011, 23.912], [7.47, 8.046, 19.432], [10.404, 2.656, 19.725], [0.257, 0.192, 20.336], [1.988, 1.364, 21.898], [0.227, 4.26, 18.489], [0.145, 5.459, 20.262], [3.992, 5.458, 19.986], [5.492, 4.085, 22.098], [5.335, 3.145, 18.409], [8.993, 4.089, 22.101], [5.67, 6.684, 19.587], [9.19, 0.07, 14.135], [3.741, 1.318, 23.852], [0.241, 6.57, 23.863], [3.743, 10.45, 22.381], [2.596, 8.585, 17.021], [7.242, 6.569, 23.857], [1.993, 4.089, 22.096], [4.145, 5.335, 16.779], [7.159, 0.22, 20.272], [3.749, 0.17, 20.26], [5.416, 1.613, 19.777], [0.244, 3.759, 23.911], [6.723, 0.237, 15.751], [5.492, 7.864, 23.488], [0.241, 10.452, 22.382], [7.969, 1.478, 14.718], [7.24, 3.759, 23.913], [6.38, 5.647, 17.923], [0.241, 9.012, 23.911], [8.99, 1.365, 21.901], [0.726, 4.138, 16.365], [3.537, 4.098, 18.224], [3.521, 8.008, 19.812], [5.289, 0.32, 18.176], [5.544, 6.508, 16.076], [8.998, 6.88, 19.84], [8.991, 7.865, 23.489], [8.993, 6.616, 21.904], [3.743, 6.569, 23.86], [5.491, 2.613, 23.487], [5.489, 1.364, 21.902], [0.241, 1.319, 23.854], [1.849, 1.552, 19.828], [7.24, 9.01, 23.912], [2.238, 8.407, 14.324], [5.49, 6.612, 21.904], [3.588, 2.651, 19.969], [8.992, 2.614, 23.487], [1.991, 7.866, 23.492], [10.084, 7.937, 16.168], [7.339, 5.593, 20.28], [0.242, 5.204, 22.389], [5.493, 9.335, 22.096], [3.743, 5.202, 22.387], [7.242, 1.318, 23.859], [8.973, 1.14, 19.789], [7.242, 5.201, 22.386], [1.99, 6.616, 21.907], [1.992, 2.614, 23.484], [7.243, 10.452, 22.385], [3.742, 3.76, 23.912], [2.019, 0.258, 18.266], [2.788, 6.988, 12.509], [9.319, 6.096, 17.967], [9.077, 10.372, 18.127], [4.875, 2.704, 11.401], [4.506, 2.876, 13.9], [7.53, 7.481, 16.399], [6.221, 5.632, 14.419], [3.583, 2.623, 16.632], [5.044, 1.616, 15.604], [1.738, 1.744, 16.211], [7.094, 9.474, 17.654], [6.831, 2.83, 16.002], [0.112, 9.107, 14.002], [0.972, 2.331, 12.404], [9.094, 3.545, 17.334], [3.518, 0.057, 15.545], [0.677, 10.475, 15.864], [0.46, 9.287, 17.634], [5.308, 8.093, 18.018], [0.351, 7.955, 19.33], [6.963, 6.826, 12.159]]}, "structure_after_r2SCAN": {"cell_angstrom": [10.5, 10.5, 29.0], "elements": "Si O O O O Si Si O O O Si O Si O O Si Si O Si Si O O O O O O O Si O O Si O O O O O O O Si O Si Si O O Si O Si O O O O Si O O O O Si O O O Si O O Si O O Si O O Si Si Si O O O O Hf O O Hf Hf O O O O O Hf O O O O O Hf O O O Hf O O O O O O Hf O O Hf Hf Hf O O O O O Hf O O Hf Hf Hf O O Hf O O Hf O O O O Hf Hf O O Hf O Hf O Hf Hf O Hf Hf O O In O O Ce O O O O In Ce Ce O Ce In O O O In O O O", "tags": "1111101001001000110101010100110100111100100110101001001000011110010110111121112112111211121211222122111121221212211111122222212121221122221222221111111111111111111111", "positions_angstrom": [[3.191, 3.807, 13.528], [4.797, 8.179, 15.223], [1.34, 8.422, 11.679], [9.362, 7.794, 13.001], [2.007, 2.837, 14.177], [1.683, 9.349, 5.81], [9.213, 6.773, 9.529], [3.358, 4.165, 8.406], [4.925, 0.256, 5.568], [8.621, 7.998, 10.386], [9.61, 0.079, 5.994], [5.833, 0.377, 8.034], [9.903, 4.098, 15.656], [0.012, 7.313, 8.686], [5.95, 8.423, 5.238], [5.747, 9.278, 8.304], [7.904, 2.263, 9.86], [2.852, 3.403, 11.936], [7.364, 8.308, 6.082], [6.992, 0.313, 11.827], [2.105, 6.207, 7.653], [2.08, 5.509, 18.209], [8.967, 1.576, 5.816], [9.221, 5.536, 15.297], [4.511, 8.769, 7.359], [5.588, 8.829, 9.819], [7.072, 8.589, 7.666], [4.584, 9.181, 5.765], [9.129, 2.992, 10.646], [3.251, 9.802, 10.475], [1.116, 0.447, 8.115], [7.009, 1.539, 12.904], [8.209, 4.13, 6.506], [3.106, 8.949, 5.087], [7.985, 4.496, 12.519], [5.408, 4.772, 11.968], [7.779, 0.762, 10.494], [5.367, 0.209, 11.577], [8.014, 2.541, 6.738], [8.266, 6.064, 8.407], [8.148, 7.962, 11.957], [0.682, 6.831, 7.282], [0.907, 7.991, 6.203], [1.344, 0.391, 12.168], [4.652, 9.294, 11.069], [1.533, 2.036, 8.1], [9.175, 6.838, 16.289], [8.243, 2.182, 8.31], [0.124, 4.126, 12.388], [2.145, 10.183, 7.122], [6.48, 2.259, 6.33], [1.717, 9.831, 10.963], [10.131, 0.107, 7.552], [10.202, 5.732, 6.626], [7.447, 9.379, 12.304], [7.892, 6.78, 5.913], [8.597, 5.654, 6.857], [3.987, 2.076, 7.14], [8.492, 9.428, 5.675], [9.573, 5.607, 10.579], [9.28, 4.352, 11.56], [2.738, 6.07, 10.387], [6.526, 3.049, 10.036], [5.31, 1.259, 6.772], [0.48, 10.253, 5.116], [3.591, 2.04, 9.748], [3.064, 2.584, 8.338], [0.99, 10.366, 9.616], [4.484, 8.162, 12.149], [2.675, 5.5, 8.973], [6.646, 5.429, 12.773], [3.406, 8.969, 15.348], [7.703, 2.508, 19.07], [1.939, 2.98, 18.092], [2.204, 9.361, 21.913], [9.632, 2.87, 14.676], [7.262, 3.798, 17.573], [3.043, 5.391, 13.698], [9.203, 9.361, 21.912], [3.939, 9.556, 18.35], [2.166, 6.821, 19.648], [3.955, 9.035, 23.726], [7.668, 8.062, 19.279], [10.582, 2.693, 19.539], [0.463, 0.226, 20.149], [2.2, 1.388, 21.712], [0.404, 4.314, 18.308], [0.338, 5.488, 20.078], [4.175, 5.523, 19.825], [5.704, 4.109, 21.912], [5.54, 3.259, 18.32], [9.204, 4.113, 21.915], [5.905, 6.688, 19.412], [9.443, 0.322, 13.685], [3.953, 1.342, 23.666], [0.453, 6.594, 23.676], [3.955, 10.474, 22.195], [2.76, 8.648, 16.854], [7.454, 6.593, 23.671], [2.205, 4.113, 21.91], [4.336, 5.414, 16.671], [7.36, 0.231, 20.063], [3.985, 0.21, 20.071], [5.613, 1.658, 19.593], [0.456, 3.783, 23.725], [7.024, 0.251, 15.629], [5.703, 7.888, 23.302], [0.453, 10.476, 22.196], [8.151, 1.521, 14.532], [7.452, 3.783, 23.727], [6.611, 5.707, 17.741], [0.453, 9.036, 23.725], [9.201, 1.389, 21.715], [0.902, 4.223, 16.191], [3.711, 4.133, 18.064], [3.656, 8.092, 19.627], [5.482, 0.396, 17.96], [5.712, 6.591, 15.961], [9.212, 6.915, 19.668], [9.203, 7.889, 23.302], [9.205, 6.64, 21.718], [3.955, 6.593, 23.674], [5.703, 2.637, 23.301], [5.701, 1.388, 21.715], [0.453, 1.343, 23.668], [2.025, 1.606, 19.653], [7.452, 9.034, 23.726], [2.372, 8.452, 14.198], [5.701, 6.636, 21.718], [3.764, 2.684, 19.791], [9.204, 2.638, 23.301], [2.203, 7.89, 23.306], [10.265, 7.999, 15.997], [7.558, 5.594, 20.091], [0.454, 5.228, 22.203], [5.705, 9.359, 21.91], [3.955, 5.226, 22.2], [7.454, 1.342, 23.672], [9.172, 1.179, 19.616], [7.454, 5.225, 22.2], [2.202, 6.64, 21.721], [2.204, 2.638, 23.298], [7.455, 10.476, 22.198], [3.954, 3.784, 23.726], [2.216, 0.309, 18.096], [2.849, 7.005, 12.457], [9.506, 6.152, 17.784], [9.286, 10.418, 17.953], [4.894, 2.769, 11.349], [4.56, 2.921, 13.791], [7.714, 7.564, 16.252], [6.34, 5.65, 14.345], [3.792, 2.644, 16.515], [5.228, 1.629, 15.44], [1.911, 1.789, 16.086], [7.294, 9.534, 17.535], [6.966, 2.858, 15.828], [0.248, 9.19, 13.843], [1.0, 2.358, 12.365], [9.276, 3.604, 17.148], [3.684, 0.108, 15.365], [0.782, 10.541, 15.692], [0.657, 9.325, 17.47], [5.507, 8.145, 17.875], [0.54, 7.984, 19.16], [7.027, 6.836, 12.075]]}, "run_times": ["melt and quench of 2 cells with the learned potential PET-MAD, 64 runs (166 atoms): 2,064 to 6,425 s each on 4 vCPUs (AMD EPYC, Intel Xeon).", "r²SCAN relaxation, 127 runs (166 atoms): 439 to 4,465 s each on 16 vCPUs (AMD EPYC, Intel Xeon).", "HSE06 single point, 4 runs (166 atoms): 802 to 1,595 s each on 16 vCPUs (AMD EPYC, Intel Xeon).", "r²SCAN relaxation, with no result as it passed its time limit: 21,604 s on 16 vCPUs (AMD EPYC)."]}